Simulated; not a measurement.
{"formula": "MoO3", "space_group": "P6_3/m", "property": "point defect", "of": {"defect": "F on O's site", "site": ["O", "6h", 0.0141, 0.2818, 0.25]}, "method": {"name": "DD-RSH-CAM supercell at one k-point, with the atoms held where r²SCAN left them after a search in PBEsol, and corrected for its size", "program": "VASP 6.6.1, with our DFT code for the band gap and the permittivities, and pydefect 0.10.1 for the correction", "known_error": "Seventeen donors' levels were 0.19 eV from measured ones on average, but the six deeper than 0.1 eV were 0.4 off and the worst 1.7."}, "notes": ["VASP then ran DD-RSH-CAM on three of the defect's structures and on the perfect cell, with the atoms held. Those are the states that were stable in r²SCAN or might become so, and the hybrid hasn't tested any other charge. The valence-band top is the perfect cell's highest level, moved by r²SCAN's step from its k-point to the true top, and the gap of 6.0 eV is DD-RSH-CAM's by our DFT code. DD-RSH-CAM's share of exact exchange falls from 100% at short range to 27% at long range, which is the inverse of the crystal's electronic permittivity, and is half way between at 0.4 Å. Where a band edge is made of d levels whose shell isn't full, DD-RSH-CAM's gap can be far too wide: by 1 to 3 eV in the monoxides from MnO to NiO (Liu et al., 2020, J. Phys.: Condens. Matter 32, 015502). In our tests it is 0.7 eV too wide in TiO₂, whose shell is empty, and in LiCoO₂, whose cobalt has no moment, it is 6.5 eV where HSE06 gives 4.2.", "Only the nearest neighbours are listed, so longer bonds may be left out.", "The remaining notes are on the crystal's structure and ground state.", "In a wide-gap oxide of Ti, V, Nb, Ta, Mo or W, the gap in r²SCAN is typically 0 to 15% below the measured edge of absorption, by our tests."], "caution": "Some of these results are doubtful; see the notes after them.", "values": {"host_band_gap_eV": 6.03, "stable_charges": [1, 0], "further_charges_may_be_stable": true, "transition_levels": [{"charges": "+1/0", "above_valence_band_eV": 3.42, "below_conduction_band_eV": 2.61}]}, "structure": {"cell": {"a": 10.745, "c": 3.692}, "sites": [["Mo", "6h", 0.1086, 0.461, 0.25], ["O", "6h", 0.0141, 0.2818, 0.25], ["O", "6h", 0.2153, 0.7155, 0.25], ["O", "6h", 0.5013, 0.422, 0.25]], "relaxed_in": "r²SCAN", "starting_structure": "a calculated one from the Open Quantum Materials Database"}, "ground_state": {"method": "r²SCAN", "program": "our DFT code", "energy_above_hull_meV_per_atom": 45, "magnetic_order": "none"}, "notes_on_the_results": {"notes": ["Charges from +1 to −1 were calculated, in a supercell of 72 atoms whose images lie 10.7 Å apart. There, at one mean-value k-point, away from Γ, VASP relaxed eleven defect structures with PBEsol, and then, with r²SCAN, the best at each charge that the defect held. A relaxation stops, often at its first step in the second functional, once it is predicted to gain under 4 meV more in the first or 8 meV in the second, and that gain is counted. One that runs out of steps may have up to 50 meV left. The size correction (after Kumagai and Oba) uses a static permittivity of 7.7 to 15.1 by axis. Of three sites it is on the one that is lowest at a charge of +1, by 0.29 and 0.86 eV in PBEsol. Its other charges were started only there, and on another site its levels may differ.", "As the Fermi level rises through the gap, the defect's charge goes from +1 to 0. (+1/0) lies 3.42 eV above the valence-band top and 2.61 eV below the conduction-band bottom. No negative state was found to be stable in the gap (but no starting structure put a second electron into the first one's distortion).", "Counting from the valence-band top, the study from r²SCAN's energies, in HSE06's gap of 4.3 eV, has (+1/0) at 2.48 eV. That puts (+1/0) 1.84 eV below HSE06's conduction-band bottom. That study's energy at a charge of 0 isn't plain r²SCAN's, whose self-interaction tends to spread a carrier. The trapped electron's energy is taken from its orbital, as calculated in the same structure without that carrier.", "At a charge of +1, it has 1 Mo at 1.83 Å, where O had 1 Mo at 1.67 Å. At a charge of 0, with one unpaired electron and 70% of the atoms' spin on one Mo, it has 1 Mo at 1.87 Å, where O had 1 Mo at 1.67 Å.", "At a charge of +1, DD-RSH-CAM leaves a force of 1.6 eV/Å, net of any in the perfect cell, on an atom, so that state might gain up to some tenths of an eV by relaxing. With self-interaction taken out, the study in r²SCAN traps an electron 1.84 eV from the conduction-band bottom, at a charge of 0. Methods can differ by half an eV or more on such a carrier, even on one structure.", "At a charge of −1 the extra electrons spread widely from each of the search's usual starting structures that settled in PBEsol, whose conduction band lies too low. So three distorted starting structures were relaxed again at a k-point where that band lies 0.08 eV higher. None gave a settled structure with those electrons localised in the gap. A DX centre isn't ruled out.", "The remaining notes are on the crystal's structure and ground state.", "The crystal lies 45 meV per atom above another structure of this formula, one from the Materials Project in space group P2_1/c.", "Another structure of this formula, a measured one (COD 9014987) in space group Pnma, lies 17 meV per atom below the crystal."]}, "run_times": {"this_property": ["Our DFT code, r²SCAN DFPT permittivity and Born charges with their ground state (24 atoms, 54 k-points, further k-points of its own for the field's response): 18 s on 16 vCPUs (AMD EPYC).", "Our DFT code, RPA@r²SCAN dielectric matrix at one q-point with its ground state (24 atoms, 3 k-points, 1,540 empty bands, 150 eV screening cutoff): 74 s on 16 vCPUs (Intel Xeon).", "Our DFT code, DD-RSH-CAM single point (24 atoms, 20 k-points): 60 s on 16 vCPUs (Intel Xeon).", "Our DFT code, DD-RSH-CAM's screened stand-in single point with band energies, 2 runs (24 atoms, 20 k-points): 64 s (bands at 1 k-point) and 2.3 min (bands at 2 k-points) on 16 vCPUs (Intel Xeon).", "Our DFT code, r²SCAN single point (24 atoms, 54 k-points): 16 s on 4 vCPUs (Intel Xeon).", "Our DFT code, HSE06 single point with band energies, 2 runs (24 atoms, 20 k-points): 56 s (bands at 1 k-point) and 1.8 min (bands at 2 k-points) on 16 vCPUs (Intel Xeon).", "Our DFT code, r²SCAN single point with band energies (24 atoms, 72 k-points, bands at 4 k-points): 12 s on 4 vCPUs (Intel Xeon).", "Our DFT code, r²SCAN DFPT Γ-point phonons, permittivity and Born charges with their ground state (24 atoms, 54 k-points, further k-points of its own for the field's response): 58 s on 16 vCPUs (AMD EPYC).", "pydefect, finite-size charge corrections, 14 runs: 2 to 3 s each on 4 vCPUs (Intel Xeon), summing to 31 s.", "Its runs, timed or not, include those on the perfect crystal, and the semilocal search for the defect's structures."]}}